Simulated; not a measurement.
{"formula": "Hf6MnAl2", "space_group": "P-62m", "property": "Bader charges", "method": {"name": "r²SCAN, with Bader's analysis of the density", "program": "our DFT code", "known_error": "In our tests on over 100 crystals, our DFT code's and VASP's mean charges of an element differed by 0.01 e in the median, and by about 0.3 e at most, in perchlorates, where our DFT code's match a calculation with all the electrons."}, "notes": ["Sites are numbered by element in the order of the structure's list, and are given only where an element's atoms differ by 0.05 e or more.", "A Bader charge is not an oxidation state: in a salt it's usually smaller, and in an alloy it also counts how the atoms share the space.", "Our own script averages the atoms' charges, and gives any maximum of the density on a bond between two like atoms of a non-metal or metalloid to those atoms.", "Electrons between the atoms, as in an electride, count as an atom's unless the density has a maximum there.", "The values leave out spin–orbit coupling.", "The remaining notes are on the crystal's structure and ground state.", "A non-collinear magnetic order, of which none was calculated, may be lower.", "r²SCAN can give a metal moments that are too large, or that the real one lacks, and can choose the wrong order."], "structure": {"cell": {"a": 7.869, "c": 3.317}, "sites": [["Hf", "3f", 0.3865, 0, 0], ["Hf", "3g", 0.7383, 0, 0.5], ["Mn", "1a", 0, 0, 0], ["Al", "2d", "1/3", "2/3", 0.5]], "relaxed_in": "r²SCAN", "starting_structure": "a calculated one from the Alexandria database"}, "values": {"mean_charges_e": {"Hf": 0.77, "Mn": -1.91, "Al": -1.35}, "charges_of_unlike_sites_e": {"Hf1": 0.79, "Hf2": 0.75}, "mean_basin_volumes_Å3": {"Hf": 18.4, "Mn": 21.2, "Al": 23.2}}, "ground_state": {"method": "r²SCAN", "program": "our DFT code", "energy_above_hull_meV_per_atom": 36, "magnetic_order": "antiferromagnetic"}, "run_times": {"this_property": ["Our DFT code, r²SCAN single point with Bader charges (18 atoms, 256 k-points, spin-polarised): 2.1 min on 16 vCPUs (AMD EPYC)."]}}